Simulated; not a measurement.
{"formula": "ThPaSi2O8", "space_group": "I-4m2", "property": "magnetic ground state among collinear orders", "method": {"name": "r²SCAN", "program": "dft", "known_error": "On compounds of Ce, Yb and the actinides in our tests, it told rightly whether a magnet has a net moment or is an antiferromagnet in 29 of 41, and gave moments to 30 of 43 that have no magnetic order. Its competing phases and elements may have used any of our builds. Put on one zero, their energies agreed within 0.13 meV per atom in nine of ten, but about one magnetic run in fifty ended in another state."}, "notes": ["The moments are spins alone, and a site's is that within a sphere whose radius is about 0.4 of its atom's shortest bond.", "The values with spin–orbit coupling rest on a further run, with no atom moved and the spins started along c. All the others leave it out.", "Few compounds of Pa have been made, so a missing competing phase is likelier than usual.", "A partly filled 5f shell has several states in r²SCAN, and a calculation can end in one that is up to 0.1 eV per atom above the lowest, with another gap and another ranking of the magnetic orders.", "The moments on protactinium are the spins alone, without the orbital moment, which opposes the spin and is usually as large or larger. The real moments on protactinium, and their order, may be quite different, or they may vanish.", "The fillings of the 5f orbitals in these states weren't compared, so some of the difference between them may not be a coupling of the spins.", "r²SCAN puts the filled 5f levels of protactinium too high and the empty ones too low, so the real gap may be much wider than r²SCAN's, as it was by 1.5 to 2 eV in our tests of three dioxides.", "With spin–orbit coupling a gap in r²SCAN is usually too narrow, so it needn't be nearer the real one than the gap without."], "caution": "Some of these results are doubtful; see the notes after them.", "values": {"magnetic_order": "antiferromagnetic", "kind_of_order_is_decided_in_this_method": true, "net_moment_μB_per_formula_unit": 0.0, "site_moments_μB": {"Pa": [0.83, -0.83]}, "with_spin_orbit": {"sizes_of_spin_moments_μB": {"Pa": 0.76}}, "without_it_on_the_same_k_points": {"sizes_of_spin_moments_μB": {"Pa": 0.83}}, "list_of_orders": [{"order": "the ground state's order (spins opposed in half of the Pa–Pa pairs at 5.93 Å, none at 6.31 Å and all at 7.10 Å)", "energy_meV_per_magnetic_atom": -112}, {"order": "spins opposed in half of the Pa–Pa pairs at 5.93 Å, all at 6.31 Å and half at 7.10 Å", "energy_meV_per_magnetic_atom": -18.8}, {"order": "parallel spins", "energy_meV_per_magnetic_atom": 0}, {"order": "spins opposed in all of the Pa–Pa pairs at 5.93 Å, none at 6.31 Å and none at 7.10 Å", "energy_meV_per_magnetic_atom": 0.6}]}, "structure": {"cell": {"a": 7.101, "c": 6.32}, "sites": [["Th", "2a", 0, 0, 0], ["Pa", "2c", 0, 0.5, 0.25], ["Si", "2b", 0, 0, 0.5], ["Si", "2d", 0, 0.5, 0.75], ["O", "8i", 0.1782, 0, 0.6648], ["O", "8i", 0.3239, 0, 0.0836]], "relaxed_in": "r²SCAN", "starting_structure": "a calculated one from the Alexandria database"}, "ground_state": {"method": "r²SCAN", "program": "dft", "energy_above_hull_meV_per_atom": 8}, "notes_on_the_results": {"notes": ["By their coarse meshes of k-points, the list's energies can be several meV off.", "Spins are opposed in half of the Pa–Pa pairs at 5.93 Å and in none at 6.32 Å. The spins form alternating (110) layers, 5.0 Å apart.", "This is the lowest state found from six collinear starts. The list's distances and energies, per Pa, are from rougher runs with fewer k-points, on the structure relaxed from parallel spins. With the two compared states relaxed and with the full k-points, this state lies 114 meV per Pa below parallel spins. The list leaves out further states, from +0.8 up."]}}